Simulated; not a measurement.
{"formula": "KTi2Cl7", "space_group": "P2_1/m", "property": "band gap", "method": {"name": "HSE06, without phonons or spin–orbit coupling", "program": "dft", "known_error": "In our tests on 44 magnetic insulators of 3d metals, HSE06 missed the measured gap, mostly an edge of absorption, by 0.7 eV on average, and was usually too wide."}, "notes": ["Excitations within a partly filled d shell can absorb light far below this gap.", "Coordinates of k are in the reciprocal axes of the conventional cell.", "The remaining notes are on the crystal's structure and ground state.", "r²SCAN+U+rVV10 can choose the wrong magnetic order, or give one to a crystal that really has none.", "A U can give moments to a compound with one d electron that really has none, as it does the metal SrVO₃, and VO₂, whose ions really pair."], "structure": {"cell": {"a": 6.182, "b": 11.52, "c": 7.008, "beta": 90.83}, "sites": [["K", "2e", 0.0607, 0.25, 0.367], ["Ti", "4f", 0.4007, 0.1086, 0.8507], ["Cl", "2e", 0.0965, 0.25, 0.8652], ["Cl", "2e", 0.5496, 0.25, 0.6192], ["Cl", "2e", 0.5576, 0.25, 0.0876], ["Cl", "4f", 0.2384, 0.503, 0.6241], ["Cl", "4f", 0.2631, 0.0016, 0.1231]], "relaxed_in": "r²SCAN+U+rVV10 (U = 1.4 eV on Ti)", "starting_structure": "a guess, made by putting other elements into another crystal's structure, and relaxing or resizing it with learned potentials"}, "values": {"band_gap_eV": 2.75, "gap_type": "direct", "valence_top_at": "Γ", "conduction_bottom_at": "Γ", "least_direct_gap_eV": 2.75, "sizes_of_the_largest_moments_within_atomic_spheres_μB": {"Ti": 0.78}}, "ground_state": {"method": "r²SCAN+U+rVV10", "program": "dft", "energy_above_hull_meV_per_atom": 2, "band_gap_eV": 1.87, "magnetic_order": "antiferromagnetic"}, "notes_on_the_results": {"notes": ["The valence bands are as high at the zone-boundary point k = (0, 0, 0.5), to within 0.01 eV."]}, "run_times": {"this_property": ["HSE06 single point with band energies (20 atoms, 18 k-points, bands at 7 k-points, spin-polarised): 67 s on 16 vCPUs (Intel Xeon)."]}}